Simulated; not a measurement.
{"formula": "CoFe2Br8", "space_group": "C2/m", "property": "band gap", "method": {"name": "HSE06, without phonons or spin–orbit coupling", "program": "dft", "known_error": "In our tests on 44 magnetic insulators of 3d metals, HSE06 missed the measured gap, mostly an edge of absorption, by 0.7 eV on average, and was usually too wide."}, "notes": ["Whether the gap is direct is judged in the zone of the magnetic cell, which is twice as large as the crystal's primitive cell and folds its bands.", "Excitations within a partly filled d shell can absorb light far below this gap.", "The remaining notes are on the crystal's structure and ground state.", "r²SCAN+U+rVV10 can choose the wrong magnetic order, or give one to a crystal that really has none."], "caution": "The crystal's structure or ground state is in some doubt; see the notes after the results.", "structure": {"cell": {"a": 13.23, "b": 7.845, "c": 6.278, "beta": 87.6}, "sites": [["Co", "2a", 0, 0, 0], ["Fe", "4i", 0.1728, 0, 0.3805], ["Br", "4i", 0.168, 0, 0.7578], ["Br", "4i", 0.3402, 0, 0.2697], ["Br", "8j", 0.0814, 0.2313, 0.2336]], "relaxed_in": "r²SCAN+U+rVV10 (U = 2.3 eV on Co and 2.5 eV on Fe)", "starting_structure": "a calculated one from the Open Quantum Materials Database"}, "values": {"band_gap_eV": 2.82, "gap_type": "indirect, but nearly direct", "least_direct_gap_eV": 2.84, "sizes_of_the_largest_moments_within_atomic_spheres_μB": {"Fe": 3.89, "Co": 2.68, "Br": 0.18}}, "ground_state": {"method": "r²SCAN+U+rVV10", "program": "dft", "energy_above_hull_meV_per_atom": 52, "band_gap_eV": 2.0, "magnetic_order": "antiferromagnetic"}, "notes_on_the_results": {"notes": ["The remaining notes are on the crystal's structure and ground state.", "The crystal's relaxation moved far from the starting structure."]}, "run_times": {"this_property": ["HSE06 single point with band energies (22 atoms, 16 k-points, bands at 7 k-points, spin-polarised): 62 s on 32 vCPUs (Intel Xeon)."]}}